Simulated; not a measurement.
{"formula": "Co5Cu", "space_group": "Amm2", "property": "Bader charges", "method": {"name": "r²SCAN, with Bader's analysis of the density", "program": "our DFT code", "known_error": "In our tests on over 100 crystals, our DFT code's and VASP's mean charges of an element differed by 0.01 e in the median, and by about 0.3 e at most, in perchlorates, where our DFT code's match a calculation with all the electrons."}, "notes": ["A Bader charge is not an oxidation state: in a salt it's usually smaller, and in an alloy it also counts how the atoms share the space.", "Our own script averages the atoms' charges, and gives any maximum of the density on a bond between two like atoms of a non-metal or metalloid to those atoms.", "Electrons between the atoms, as in an electride, count as an atom's unless the density has a maximum there.", "The remaining notes are on the crystal's structure and ground state.", "r²SCAN puts the magnetic metals Cr, Fe and Co too low in energy beside many of their compounds, so one that has been made can seem unstable, most of all where that element is among its competing phases.", "r²SCAN can give a metal moments that are too large, or that the real one lacks, and can choose the wrong order."], "values": {"mean_charges_e": {"Co": 0.02, "Cu": -0.12}, "mean_basin_volumes_Å3": {"Co": 10.8, "Cu": 10.9}}, "structure": {"cell": {"a": 4.035, "b": 2.476, "c": 12.971}, "sites": [["Co", "2a", 0, 0, 0], ["Co", "2a", 0, 0, 0.3302], ["Co", "2a", 0, 0, 0.6657], ["Co", "2b", 0.5, 0, 0.1089], ["Co", "2b", 0.5, 0, 0.7718], ["Cu", "2b", 0.5, 0, 0.441]], "relaxed_in": "r²SCAN", "starting_structure": "a calculated one from the Alexandria database"}, "ground_state": {"method": "r²SCAN", "program": "our DFT code", "energy_above_hull_meV_per_atom": 76, "magnetic_order": "ferromagnetic"}, "run_times": {"this_property": ["Our DFT code, r²SCAN single point with Bader charges (6 atoms, 1,280 k-points, spin-polarised): 2.2 min on 4 vCPUs (Intel Xeon)."]}}